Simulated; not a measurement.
{"formula": "V2O3(SO4)2", "space_group": "P2_1/c", "property": "band gap under pressure", "method": {"name": "r²SCAN, from cells of slightly less and more volume with the shape and atoms relaxed, at 0 K", "program": "dft", "known_error": "In our tests of r²SCAN on nine mostly stiff crystals without moments, the gap's dE/d ln V was on average 1.0 eV from the measured one and its dE/dP 7 meV per GPa, though a soft crystal's error per GPa can be many times that."}, "notes": ["The remaining notes are on the crystal's structure and ground state.", "In our tests on thirteen oxides of pentavalent V, the gap in r²SCAN was from 13% narrower than the measured one to 30% wider, and more often wider."], "caution": "Some of these results are doubtful; see the notes after them.", "values": {"gap_slope_with_pressure_meV_per_GPa": 22.2, "gap_slope_with_log_volume_eV": -0.96, "least_direct_gap_slope_with_log_volume_eV": -0.99, "hydrostatic_bulk_modulus_GPa": 43.1}, "structure": {"cell": {"a": 9.889, "b": 9.01, "c": 9.525, "beta": 105.18}, "sites": [["V", "4e", 0.1689, 0.1292, 0.3582], ["V", "4e", 0.3221, 0.6253, 0.1219], ["S", "4e", 0.0265, 0.7146, 0.927], ["S", "4e", 0.3971, 0.5755, 0.7889], ["O", "4e", 0.0034, 0.5716, 0.8562], ["O", "4e", 0.025, 0.1598, 0.174], ["O", "4e", 0.042, 0.2297, 0.4518], ["O", "4e", 0.1785, 0.7448, 0.9897], ["O", "4e", 0.2507, 0.5153, 0.7484], ["O", "4e", 0.254, 0.6089, 0.2506], ["O", "4e", 0.2586, 0.0374, 0.5207], ["O", "4e", 0.2673, 0.2373, 0.8543], ["O", "4e", 0.409, 0.6773, 0.6701], ["O", "4e", 0.4307, 0.6481, 0.9292], ["O", "4e", 0.4923, 0.0506, 0.2834]], "relaxed_in": "r²SCAN", "starting_structure": "a measured one from the Crystallography Open Database"}, "ground_state": {"method": "r²SCAN", "program": "dft", "energy_above_hull_meV_per_atom": 0, "band_gap_eV": 2.51, "magnetic_order": "none"}, "notes_on_the_results": {"notes": ["With 2% less and more volume (steps of 0.02 in ln V), and the shape and atoms relaxed, the pressure changes by +0.89 and −0.84 GPa, which is a bulk modulus of 43.1 GPa. Each 1% of volume changes a by 0.28%, b by 0.36% and c by 0.44%, and the angles too.", "The r²SCAN gap changes by +17 meV when squeezed and by −21 meV when stretched, so dE/d ln V is −0.96 eV and dE/dP is 22.2 meV per GPa.", "The least direct gap changes by +18 meV when squeezed and by −21 meV when stretched, so its dE/d ln V is −0.99 eV and its dE/dP is 22.9 meV per GPa.", "A slope of under 1 eV in the volume is within the method's error, so even its sign is unsure."]}, "run_times": {"this_property": ["r²SCAN relaxation in a fixed cell, 7 runs (60 atoms, 48 k-points): from 35 s (3 steps) to 1.8 min (7 steps) on 16 vCPUs (AMD EPYC), summing to 9.1 min.", "r²SCAN single point with band energies, 3 runs (60 atoms, 18 k-points, bands at 23 k-points): 20 to 22 s each on 16 vCPUs (AMD EPYC), summing to 63 s.", "Together these used 2.7 vCPU-hours."]}}